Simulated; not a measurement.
{"formula": "MgTa2O6", "space_group": "P321", "property": "quasiparticle band gap", "method": {"name": "G₀W₀ from r²SCAN, without phonons or spin–orbit coupling, but for the values that name the coupling", "program": "dft", "known_error": "In our tests on 47 oxides of early transition metals, G₀W₀ from r²SCAN was nearly always too wide: by 0.3 eV on average against ten band gaps, and by 1.2 against 37 edges of absorption. With Ti, V or Cr that is probably partly because our basis is incomplete."}, "notes": ["For the gap with spin–orbit coupling, each band edge is moved as the coupling moves it in r²SCAN.", "Excitons absorb light below this gap: by some tens of meV in a covalent semiconductor, by up to several tenths of an eV in an oxide, and by 1 to 4 eV where molecular ions or separate groups, such as NO₂⁻ or VO₄³⁻, hold them.", "The DFT code gives the quasiparticle levels, and our own scripts extrapolate them in plane waves and k-points and interpolate them onto a denser mesh of k-points.", "Coordinates of k are in the reciprocal axes of the conventional cell."], "structure": {"cell": {"a": 8.681, "c": 4.549}, "sites": [["Mg", "1a", 0, 0, 0], ["Mg", "2d", "1/3", "2/3", 0.4937], ["Ta", "3e", 0.636, 0, 0], ["Ta", "3f", 0.301, 0, 0.5], ["O", "6g", 0.1017, 0.5414, 0.7379], ["O", "6g", 0.1095, 0.8793, 0.7647], ["O", "6g", 0.2109, 0.779, 0.2584]], "relaxed_in": "r²SCAN", "starting_structure": "a calculated one from the Alexandria database"}, "values": {"band_gap_eV": 5.51, "gap_type": "indirect", "valence_top_at": "near k = (0.02, 0, 0.43)", "conduction_bottom_at": "K", "least_direct_gap_eV": 5.6, "least_direct_gap_at": "M", "numerical_error_eV": 0.07, "quasiparticle_weight_at_valence_top": 0.76, "quasiparticle_weight_at_conduction_bottom": 0.81, "gap_between_the_same_states_in_r²SCAN_eV": 4.05, "gap_between_the_same_states_with_bare_exchange_eV": 14.3, "band_gap_with_spin_orbit_eV": 5.49, "least_direct_gap_with_spin_orbit_eV": 5.58}, "measured": ["Measured on MgTa2O6 (P42/mnm): band gap 4.28 eV (absorption edge in optical transmission).", "Measured on MgTa2O6 (P42/mnm): optical gap 4.28 eV (at an unstated temperature, from the absorption edge in transmission, on a single crystal)."], "ground_state": {"method": "r²SCAN", "program": "dft", "energy_above_hull_meV_per_atom": 20, "band_gap_eV": 4.05, "band_gap_with_spin_orbit_eV": 4.03, "magnetic_order": "none"}, "notes_on_the_results": {"notes": ["On 18 k-points, with the screening and the empty bands cut off at 100 eV, G₀W₀'s gap is an unconverged 5.23 eV. Extrapolating the mesh, from 12 and 18 points, changes that by −0.01 eV. Extrapolating the basis, by runs with harder PAW files and cutoffs of up to 260 eV on a coarser mesh, and by a remainder that is fitted to higher cutoffs in small cells, changes it by +0.29 eV. An edge lies between the mesh's points, where the correction is interpolated. The numerical error is about ±0.07 eV, mostly from the basis.", "The remaining notes are on the crystal's structure and ground state.", "The crystal lies 20 meV per atom above another structure of this formula, one built by analogy with a form of CdTa₂O₆, in space group Pbcn.", "Another structure of this formula, a measured one (COD 2002433) in space group P4_2/mnm, lies 14 meV per atom below the crystal."]}, "run_times": {"this_property": ["G₀W₀@r²SCAN quasiparticle energies with their ground state, 4 runs (27 atoms): from 19 s (2 k-points, 782 bands, 100 eV screening cutoff) to 87 s (2 k-points, 1,579 bands, 165 eV screening cutoff) on 4 vCPUs (AMD EPYC), summing to 3.9 min.", "G₀W₀@r²SCAN quasiparticle energies with their ground state, 2 runs (27 atoms): 47 s (18 k-points, 782 bands, 100 eV screening cutoff) and 90 s (2 k-points, 2,977 bands, 260 eV screening cutoff) on 16 vCPUs (AMD EPYC).", "r²SCAN single point with band energies, 2 runs (27 atoms, 36 k-points): 16 s (bands at 6 k-points) and 17 s (bands at 3 k-points) on 4 vCPUs (AMD EPYC).", "r²SCAN+SOC single point with band energies (27 atoms, 36 k-points, with a search for the band edges over many further k-points): 29 s on 16 vCPUs (AMD EPYC).", "Together these used 62 vCPU-minutes."]}}